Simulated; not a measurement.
{"formula": "BiTiS3", "space_group": "Pnma", "property": "electric field gradients and quadrupole couplings", "method": {"name": "r²SCAN+rVV10", "program": "dft", "known_error": "In our tests on 74 crystals, none a known magnet or with a U, 83 quadrupole couplings lay typically 10% from the measured ones, but small ones can be far off, and in four salts with nearly degenerate d orbitals Fe's Mössbauer splittings were mostly 1.6 to 3 times too large."}, "notes": ["The gradients are for atoms at rest. Vzz is the tensor's principal value of largest size. A coupling is the size of eQVzz/h, for the isotope's tabulated quadrupole moment Q (Stone, IAEA, INDC(NDS)-0833, 2021, and for Bi arXiv:2503.19488). A site's number counts its element's sites in the structure's order. The gradients are calculated with harder PAW data than usual, which can change the gradients at elements other than Bi by about a tenth.", "Spin–orbit coupling is left out, which can move the gradients at and beside Bi. In our tests it moved some heavy elements' by next to nothing, and Bi's in Bi₂Se₃ by over half.", "The gradients are those of the magnetic state, whose order, uneven filling of the orbitals or slight distortion can give a site a gradient or an asymmetry that the structure's symmetry forbids. Where it makes a site's atoms differ, the largest is given. An NQR line leaves out the hyperfine field of that order, which would split it.", "The remaining notes are on the crystal's structure and ground state.", "Without a U, r²SCAN+rVV10 can turn an insulating sulfide or selenide with moments into a metal, as r²SCAN did GaV₄S₈ in our tests, though most such metals had no gap in HSE06 either.", "r²SCAN+rVV10 can give a metal moments that are too large, or that the real one lacks, and can choose the wrong order."], "caution": "Some of these results are doubtful; see the notes after them.", "values": {"sites": {"Bi": {"Vzz_1e21_V_per_m2": -29.5, "asymmetry": 0.73, "Vzz_axis": "at 54° to its shortest bond (to S)", "isotope": "209Bi", "quadrupole_coupling_size_MHz": 301, "highest_NQR_line_MHz": 47.9}, "Ti": {"Vzz_1e21_V_per_m2": -4.57, "asymmetry": 0.11, "isotope": "49Ti", "quadrupole_coupling_size_MHz": 27.3, "highest_NQR_line_MHz": 5.84}, "S1": {"Vzz_1e21_V_per_m2": -0.99, "asymmetry": 0.56, "isotope": "33S", "quadrupole_coupling_size_MHz": 1.66, "highest_NQR_line_MHz": 0.873}, "S2": {"Vzz_1e21_V_per_m2": 4.58, "asymmetry": 0.19, "isotope": "33S", "quadrupole_coupling_size_MHz": 7.69, "highest_NQR_line_MHz": 3.87}, "S3": {"Vzz_1e21_V_per_m2": -9.96, "asymmetry": 0.19, "isotope": "33S", "quadrupole_coupling_size_MHz": 16.7, "highest_NQR_line_MHz": 8.4}}}, "structure": {"cell": {"a": 8.617, "b": 3.69, "c": 13.429}, "sites": [["Bi", "4c", 0.0094, 0.25, 0.1583], ["Ti", "4c", 0.1378, 0.25, 0.5412], ["S", "4c", 0.0083, 0.25, 0.3846], ["S", "4c", 0.1722, 0.25, 0.9879], ["S", "4c", 0.2869, 0.25, 0.7045]], "relaxed_in": "r²SCAN+rVV10", "starting_structure": "a calculated one from the Alexandria database"}, "ground_state": {"method": "r²SCAN+rVV10", "program": "dft", "energy_above_hull_meV_per_atom": 36, "magnetic_order": "ferromagnetic", "kind_of_order_is_decided_in_this_method": false}, "notes_on_the_results": {"notes": ["By Löwdin's projections, Bi's p orbital along the axis of Vzz holds 0.81 electrons, and the two across it 0.71 each on average. These counts move charge from anions to cations, so they compare only between sites with like neighbours, and to about 0.03 electron. In our tests an imbalance of under 0.2 electron followed the gradient poorly.", "At Ti, S1, S2 and S3, a coarser mesh of k-points may change the gradient by up to a quarter, or by 0.04 × 10²¹ V/m² where it is small.", "The remaining notes are on the crystal's structure and ground state.", "The magnetic order is undecided, since the lowest states are too close to rank with confidence."]}, "run_times": {"this_property": ["r²SCAN+rVV10 single point with electric field gradients, 2 runs (20 atoms, spin-polarised, 800 eV cutoff): 2.2 min (220 k-points) and 3.3 min (468 k-points) on 16 vCPUs (AMD EPYC).", "r²SCAN+rVV10 single point (20 atoms, 224 k-points, spin-polarised): 89 s on 16 vCPUs (AMD EPYC).", "Together these used 1.9 vCPU-hours."]}}